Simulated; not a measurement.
{"formula": "Cs2NbI4Br2", "space_group": "I4/mmm", "property": "a calculation that gave no result", "of": {"calculation": "magnetocrystalline anisotropy", "settings": {"functional": "r2SCAN", "self-consistent": false}}, "method": {"name": "magnetocrystalline anisotropy, for the crystal as relaxed in r²SCAN+rVV10", "program": "dft"}, "notes": ["The remaining notes are on the crystal's structure and ground state.", "Without a U, the gap in r²SCAN+rVV10 of a compound with moments on an open d shell can be several times too narrow.", "r²SCAN+rVV10 can choose the wrong magnetic order, or give one to a crystal that really has none."], "structure": {"cell": {"a": 8.252, "c": 10.537}, "sites": [["Cs", "4d", 0, 0.5, 0.25], ["Nb", "2a", 0, 0, 0], ["I", "8h", 0.2436, 0.2436, 0], ["Br", "4e", 0, 0, 0.24]], "relaxed_in": "r²SCAN+rVV10", "starting_structure": "a calculated one, made by putting other elements into a structure from the Materials Project or the Crystallography Open Database and relaxing it with the learned potential PET-OMat"}, "ground_state": {"method": "r²SCAN+rVV10", "program": "dft", "energy_above_hull_meV_per_atom": 0, "magnetic_order": "antiferromagnetic"}, "notes_on_the_results": {"notes": ["The anisotropy is not settled, since the spins' response to spin–orbit coupling could not be solved in second variation. Self-consistent runs, which don't need that response, weren't made."]}, "run_times": {"this_calculation": ["r²SCAN single point with force-theorem magnetic anisotropy, stopped by an error (18 atoms, 32 k-points, spin-polarised): 1.8 min on 16 vCPUs (Intel Xeon).", "r²SCAN single point (18 atoms, 32 k-points, spin-polarised): 24 s on 16 vCPUs (Intel Xeon).", "pymatgen, Ewald sums of magnetic dipoles: 1 s on 4 vCPUs (Intel Xeon).", "Together these used 35 vCPU-minutes."]}}